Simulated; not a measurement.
{"formula": "PtF3", "space_group": "R-3", "property": "orbital make-up of the electronic states", "method": {"name": "r²SCAN, with Löwdin's projections of the states", "program": "our DFT code", "known_error": "In our tests on 61 crystals, our DFT code and VASP agreed within 0.05 eV on a centre and 1 point on a share nine times in ten, but another choice of orbitals often changes a share by 10 to 60% of itself, and typically moves a centre by 0.1 eV, or by 0.3 for an early metal's d and 0.7 for a metal's p."}, "notes": ["Our DFT code projects the states on free atoms' orbitals, made orthogonal by Löwdin's method, and our own script averages over energy, so counts and shares are approximate.", "A shell's centre is the mean energy of the middle 80% of its filled states, over all its element's atoms, and its marks are the means around their 10% and 90% points. Its count includes its share of the bonds, so a formally empty shell has one too.", "What a shell has below the lowest energy that is counted, as in the 2s bands of N, O and F, is left out, so its count can be short.", "Energies are from the valence-band top, and states are counted down to −12 eV. A shell may have gaps between its marks, so its centre is a mean and needn't be a level. Weight in a distant band can pull a mark far out, and the centre too.", "The shares of the highest filled and the lowest empty state are means over any states that are degenerate with them. Those within 0.3 eV can differ, since a flatter band nearby can outweigh that state.", "The rest of the states lies in shells that aren't named, such as most elements' outer s, or in no orbital, as between the atoms. Most metals' empty p shells aren't projected on, so their neighbours' counts and shares take in part of that weight.", "These states are calculated without spin–orbit coupling, which would split Pt 5d.", "The remaining notes are on the crystal's structure and ground state.", "With spin–orbit coupling a gap in r²SCAN is usually too narrow, so it needn't be nearer the real one than the gap without.", "The magnetic orders were compared without spin–orbit coupling, which is strong on Pt, and can change which is lowest.", "r²SCAN can choose the wrong magnetic order, or give one to a crystal that really has none."], "caution": "The crystal's structure or ground state is in some doubt; see the notes after the results.", "structure": {"cell": {"a": 5.057, "c": 14.492}, "sites": [["Pt", "3a", 0, 0, 0], ["Pt", "3b", 0, 0, 0.5], ["F", "18f", 0.0237, 0.347, 0.2458]], "relaxed_in": "r²SCAN", "starting_structure": "a calculated one from the Open Quantum Materials Database"}, "values": {"filled_shells": {"Pt 5d": {"electrons_per_atom": 7.8, "centre_eV": -2.84, "lower_mark_eV": -7.2, "upper_mark_eV": -0.5}, "F 2p": {"electrons_per_atom": 5.5, "centre_eV": -4.97, "lower_mark_eV": -7.3, "upper_mark_eV": -2.5}}, "shares_within_0.3_eV_of_the_valence_band_top_percent": {"Pt 5d": 64, "F 2p": 32, "the rest": 4}, "shares_within_0.3_eV_of_the_conduction_band_bottom_percent": {"Pt 5d": 69, "F 2p": 24, "the rest": 7}, "shares_of_the_highest_filled_state_percent": {"Pt 5d": 65, "F 2p": 32, "the rest": 3}, "shares_of_the_lowest_empty_state_percent": {"Pt 5d": 73, "F 2p": 21, "the rest": 6}, "other_spins_edge_below_the_valence_band_top_eV": 0.44, "other_spins_edge_above_the_conduction_band_bottom_eV": 0.2, "top_and_bottom_have_opposite_spins": true}, "ground_state": {"method": "r²SCAN", "program": "our DFT code", "energy_above_hull_meV_per_atom": 26, "magnetic_order": "ferromagnetic"}, "notes_on_the_results": {"notes": ["The remaining notes are on the crystal's structure and ground state.", "Without a U, the gap in r²SCAN of a compound with moments on an open d shell can be several times too narrow."]}, "run_times": {"this_property": ["Our DFT code, r²SCAN single point with density of states (8 atoms, 6×6×6 k-mesh, 13×13×13 k-mesh for the density of states, spin-polarised): 19 s on 16 vCPUs (AMD EPYC)."]}}